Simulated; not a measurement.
{"formula": "TbAgSe2", "space_group": "I4_1md", "property": "relaxed structure and formation energy", "method": {"name": "r²SCAN", "program": "our DFT code", "known_error": "On compounds of trivalent lanthanides with 4f in the core in our tests, it missed measured volumes by 1.5% and five formation enthalpies by 0.1 eV per atom on average. Its competing phases and elements may have used one too. Put on one zero, their energies agreed within 0.13 meV per atom in nine of ten, but about one magnetic run in fifty ended in another state."}, "notes": ["The hull is built from a list of measured and predicted phases of these elements, in the same method. Most of those were relaxed by a learned potential and then loosely by DFT, which in a few left the potential's cell as it was.", "A label such as Se1 counts that element's sites, in the structure's order.", "Tb is calculated as trivalent, with its 4f electrons held in the core, so their moment and levels are left out. Its PAW file is pslibrary's, regenerated with an added f projector that was set by agreement with VASP.", "Holding 4f in the core leaves false steps in formation energy from one lanthanide to the next. The energy above the hull mostly cancels these steps. A frozen 4f shell overstates the lanthanides' contraction. In our r²SCAN tests against measured cells, insulators' volumes were typically 2% too large with Pr or Nd and 1 to 2% too small with Dy to Tm, against 0.5% too large with Y, La or Lu.", "r²SCAN puts Cu's and Ag's filled d levels too high, so such a compound's gap is typically 0.6 to 1.1 eV too narrow, and can close."], "caution": "Some of these results are doubtful; see the notes after them.", "structure": {"cell": {"a": 5.677, "c": 12.34}, "sites": [["Ag", "4a", 0, 0, 0], ["Tb", "4a", 0, 0, 0.4642], ["Se", "4a", 0, 0, 0.2293], ["Se", "4a", 0, 0, 0.6956]], "relaxed_in": "r²SCAN", "before_relaxation": {"source": "a calculated one from the Materials Project", "space_group": "I4_1md", "cell": {"a": 5.751, "c": 12.049}, "sites": [["Ag", "4a", 0, 0, 0], ["Tb", "4a", 0, 0, 0.4954], ["Se", "4a", 0, 0, 0.255], ["Se", "4a", 0, 0, 0.7353]]}}, "values": {"formation_energy_eV_per_atom": -1.402, "energy_above_hull_meV_per_atom": 39, "band_gap_eV": 0.99, "gap_is_direct": false, "least_direct_gap_eV": 2.06, "density_g_per_cm3": 7.09, "volume_Å3_per_atom": 24.86, "magnetic_order_without_4f_moments": "none", "dimensions_of_bonding": 3, "is_polar": true, "nearest_neighbours_Å": {"Ag–Se": 2.83, "Tb–Se": 2.84}, "neighbours": {"Ag": "5 Se (1 at 2.83, 2 at 2.85 and 2 at 2.92 Å) [AgSe₅ square pyramid]", "Tb": "6 Se (2 at 2.84, 3 at 2.85 and 1 at 2.90 Å) [TbSe₆ octahedron, angles 85 to 95°]", "Se1": "3 Ag (1 at 2.83 and 2 at 2.85 Å) and 3 Tb (2 at 2.84 and 1 at 2.90 Å)", "Se2": "3 Tb at 2.85 Å and 2 Ag at 2.92 Å"}, "shortest_distances_of_other_pairs_Å": {"Ag–Tb": 3.88}, "lowest_mixture_of_other_formulas": [{"formula": "Tb2Se3", "space_group": "Fddd", "share_of_atoms": 0.625, "formation_energy_eV_per_atom": -2.201, "structure_is_by_analogy": true}, {"formula": "Ag2Se", "space_group": "P2_12_12_1", "share_of_atoms": 0.375, "formation_energy_eV_per_atom": -0.132, "structure_is_from": "the Materials Project"}], "energy_above_that_mixture_meV_per_atom": 23}, "measured": ["Measured on AgTbSe2 (tetragonal, AgYbS2 type, I41md): density 7.17 g/cm³ (X-ray)."], "notes_on_the_results": {"notes": ["DFT reaches this structure both by itself and after a learned potential has taken the relaxation's first steps. No distortion of lower symmetry was looked for, except any that an order of spins or orbitals brings, so the crystal may be unstable against one.", "The crystal's relaxation moved far from the starting structure.", "Through its 5 Se, Ag shares edges with 6 Tb, and corners with 8 Ag (Ag–Se–Ag 95 to 170°) and 3 Tb. Through its 6 Se, Tb shares edges with 6 Ag and 4 Tb, and corners with 3 Ag and 4 Tb (Tb–Se–Tb 171 to 172°).", "The formation energy is relative to fcc Ag, hcp Tb (taken without spin, though weak 5d moments would lower that metal by about 20 meV per atom in r²SCAN with 4f frozen) and trigonal Se.", "The crystal lies 39 meV per atom above another structure of this formula, one built by analogy with a form of TbAgTe₂, in space group P-42_1m. That structure has a formation energy of −1.440 eV per atom and 24.7 Å³ per atom, and is listed with 8 atoms in its primitive cell. On its own mesh of k-points, that structure's gap is 1.4 eV in r²SCAN.", "No moments survive from a start with parallel spins.", "The band gap is indirect, from the zone-boundary point k = (0.5, 0.5, 0) to Γ. The least direct gap lies at Γ. Here k is in the reciprocal axes of the conventional cell."]}, "run_times": {"relaxation_and_ground_state": ["The learned potential PET-OMat, first guess at the structure, which DFT may not use (8 atoms): 8 s on 4 vCPUs (AMD EPYC).", "Our DFT code, r²SCAN single point, 3 runs (8 atoms): from 12 s (75 k-points, spin-polarised) to 14 s (200 k-points) on 4 vCPUs (AMD EPYC), summing to 39 s.", "Our DFT code, r²SCAN relaxation, 3 runs (8 atoms): from 10 s (75 k-points, 2 steps) to 21 s (75 k-points, 6 steps) on 4 vCPUs (AMD EPYC), summing to 50 s.", "Our DFT code, r²SCAN single point with band energies, 2 runs (8 atoms, 75 k-points): 11 s (bands at 7 k-points) and 16 s (bands at 35 k-points) on 4 vCPUs (AMD EPYC).", "Together these used 8.3 vCPU-minutes."]}}